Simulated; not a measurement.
{"material": "amorphous Ga₀.₆Y₀.₄O₁.₅ on SiGe", "family": "amorphous insulators on silicon, germanium and other cubic channels", "design": {"channel": "SiGe", "host": "Ga", "guest": "Y", "share": 0.4, "nitrogen": 0}, "what": "one periodic stack of amorphous Ga₀.₆Y₀.₄O₁.₅ and SiGe(001), with two interfaces", "formula": "Ga31Y21Ge44O94Si44", "method": "A stack is periodic, with two abrupt interfaces on SiGe(001), and has no native oxide, interlayer, hydrogen or fixed charge. The insulator has just enough extra anions to take the electrons of the faces' cut bonds. The channel is an unstrained, ordered cell of eight atoms, and not a random alloy. The insulator was melted and quenched between the faces by the learned potential PET-MAD, with every mass set to 25 u, under restraints that keep the channel whole, its back bonds free of anions, the anions apart and the film unpolarised. Then r²SCAN relaxed it for up to about eight steps at one k-point, with the channel's inner planes held, and lined up the two sides by the potentials at their atoms. The insulator's edges are medians over 6 cells of the glass alone, which PET-MAD quenched and r²SCAN relaxed. They are from PBE0 with 1/ε∞ of exact exchange, in one snapshot of PET-MAD's zero-point and 300 K vibrations. The channel's edges are HSE06's at r²SCAN's lattice, with the valence edge raised as spin–orbit coupling raises r²SCAN's. The code is our DFT code, but for the channel's lattice and spin–orbit shift and the glass's ε∞, which are VASP's.", "check_against_measurements": {"summary": "This method failed its check, against internal photoemission from one group on 12 channels and photoemission from seven groups on silicon. Between channels, a change in the insulator's conduction edge over the channel's valence edge was 0.68 eV off (root mean square), where 0.5 was allowed and predicting no change gives 0.70. A change of insulator was 0.69 eV off for electrons, against 0.64, and 0.87 for holes, against 0.92. Without silica, both were about twice as far off as predicting no change. Against internal photoemission, the conduction edges of insulators other than silica lay 0.5 eV too low on silicon, on average, and 0.5 eV too high on germanium. Barriers for holes were 0.7 eV too high on average, and Al₂O₃'s and HfO₂'s on silicon 0.9 to 2.3 eV too high. Nine of the alloy channels weren't compared, SiGe among them. The channel's gap, which the barrier for electrons subtracts, is unchecked, as are the density, the permittivity and the bonds.", "properties": {}}, "caveats": ["The potential feels no long-range field, and it sets where the ions near the interface end up, and so the interface's dipole. Melting eight pairs again in r²SCAN moved their mean barriers by up to 0.7 eV, and the standard errors leave that out.", "A stack has a gap if r²SCAN gives it over 0.3 eV at its one k-point. The others are averaged in, and the mean is unsound if they are the majority.", "By our own rule, a cell is partly crystallised if its cations' strongest Bragg peak is over half a perfect crystal's. Glassy ones have 0.15 to 0.4 of it, and some lie between.", "The hybrid's gaps of these glasses can miss those of real films by about 2 eV either way. Silica's is 9.9 eV against a measured 8.9 (Afanas'ev and Stesmans, 2000)."], "this_stack": {"electron_barrier_ev": 0.75, "hole_barrier_ev": 3.679, "r2scan_gap_at_one_k_point_ev": 0.993}, "mean_of_all_stacks": {"electron_barrier_ev": 0.778, "hole_barrier_ev": 3.65, "percent_with_a_gap": 100.0}, "partly_crystallised": false, "strongest_bragg_peak_of_the_cations": 0.166, "mean_atom_of_the_channel_faces": {"bonds_to_insulator_anions": 2.0, "bonds_to_insulator_cations": 0.0, "bonds_along_the_face": 0.0, "share_with_under_four_bonds": 0.062}, "largest_force_left_ev_angstrom": 0.143, "quench_ps": 13.8, "structure_from_learned_potential": {"lattice_angstrom": [[11.106, 0.0, 0.0], [0.0, 11.106, 0.0], [0.0, 0.0, 32.365]], "sites_fractional": [["Si", 0.0202, 0.0123, 0.4329], ["Ge", 0.2357, 0.2188, 0.4271], ["Si", 0.0157, 0.4987, 0.4279], ["Ge", 0.2239, 0.7246, 0.4292], ["Si", 0.5191, 0.0147, 0.435], ["Ge", 0.7307, 0.2267, 0.4343], ["Si", 0.5103, 0.5026, 0.4276], ["Ge", 0.7243, 0.7284, 0.4339], ["Si", 0.1196, 0.3626, 0.3854], ["Ge", 0.3841, 0.112, 0.3865], ["Si", 0.113, 0.8713, 0.3875], ["Ge", 0.375, 0.6181, 0.3864], ["Si", 0.6197, 0.3644, 0.3875], ["Ge", 0.8784, 0.1186, 0.3899], ["Si", 0.6183, 0.8756, 0.3897], ["Ge", 0.8746, 0.618, 0.3896], ["Si", 0.9956, 0.2436, 0.3435], ["Ge", 0.2453, 0.9941, 0.3444], ["Si", 0.9966, 0.7453, 0.3445], ["Ge", 0.2434, 0.4954, 0.3436], ["Si", 0.4993, 0.2453, 0.3435], ["Ge", 0.7466, 0.9978, 0.3456], ["Si", 0.5005, 0.7494, 0.3449], ["Ge", 0.7439, 0.4959, 0.345], ["Si", 0.1223, 0.125, 0.3003], ["Ge", 0.3778, 0.375, 0.3003], ["Si", 0.1223, 0.625, 0.3003], ["Ge", 0.3778, 0.875, 0.3003], ["Si", 0.6223, 0.125, 0.3003], ["Ge", 0.8778, 0.375, 0.3003], ["Si", 0.6223, 0.625, 0.3003], ["Ge", 0.8778, 0.875, 0.3003], ["Si", 0.0027, 0.0, 0.2574], ["Ge", 0.2472, 0.25, 0.2574], ["Si", 0.0027, 0.5, 0.2574], ["Ge", 0.2472, 0.75, 0.2574], ["Si", 0.5027, 0.0, 0.2574], ["Ge", 0.7472, 0.25, 0.2574], ["Si", 0.5027, 0.5, 0.2574], ["Ge", 0.7472, 0.75, 0.2574], ["Si", 0.1223, 0.375, 0.2145], ["Ge", 0.3778, 0.125, 0.2145], ["Si", 0.1223, 0.875, 0.2145], ["Ge", 0.3778, 0.625, 0.2145], ["Si", 0.6223, 0.375, 0.2145], ["Ge", 0.8778, 0.125, 0.2145], ["Si", 0.6223, 0.875, 0.2145], ["Ge", 0.8778, 0.625, 0.2145], ["Si", 0.0027, 0.25, 0.1716], ["Ge", 0.2472, 0.0, 0.1716], ["Si", 0.0027, 0.75, 0.1716], ["Ge", 0.2472, 0.5, 0.1716], ["Si", 0.5027, 0.25, 0.1716], ["Ge", 0.7472, 0.0, 0.1716], ["Si", 0.5027, 0.75, 0.1716], ["Ge", 0.7472, 0.5, 0.1716], ["Si", 0.1223, 0.125, 0.1287], ["Ge", 0.3778, 0.375, 0.1287], ["Si", 0.1223, 0.625, 0.1287], ["Ge", 0.3778, 0.875, 0.1287], ["Si", 0.6223, 0.125, 0.1287], ["Ge", 0.8778, 0.375, 0.1287], ["Si", 0.6223, 0.625, 0.1287], ["Ge", 0.8778, 0.875, 0.1287], ["Si", 0.0069, 0.0003, 0.0834], ["Ge", 0.2495, 0.2467, 0.084], ["Si", 0.0085, 0.4944, 0.087], ["Ge", 0.2473, 0.7498, 0.085], ["Si", 0.5012, 0.0049, 0.0844], ["Ge", 0.7452, 0.255, 0.0873], ["Si", 0.505, 0.502, 0.085], ["Ge", 0.7508, 0.7478, 0.0837], ["Si", 0.1248, 0.3718, 0.0411], ["Ge", 0.389, 0.1393, 0.0384], ["Si", 0.135, 0.8804, 0.0383], ["Ge", 0.4103, 0.6545, 0.0426], ["Si", 0.6271, 0.3784, 0.0417], ["Ge", 0.8927, 0.1491, 0.0461], ["Si", 0.6294, 0.8866, 0.0423], ["Ge", 0.8949, 0.6222, 0.0442], ["Si", 0.9959, 0.2645, 0.993], ["Ge", 0.2889, 0.995, 0.9916], ["Si", 0.038, 0.7242, 0.0017], ["Ge", 0.2471, 0.5339, 0.0164], ["Si", 0.5208, 0.2587, 0.9927], ["Ge", 0.7327, 0.0588, 0.0067], ["Si", 0.5354, 0.8158, 0.9824], ["Ge", 0.7893, 0.4725, 0.0022], ["O", 0.5808, 0.2542, 0.5628], ["Ga", 0.6523, 0.4187, 0.5671], ["Ga", 0.7289, 0.2003, 0.6738], ["O", 0.8743, 0.3738, 0.7958], ["Ga", 0.897, 0.3509, 0.5149], ["O", 0.9583, 0.9294, 0.6031], ["O", 0.7295, 0.5426, 0.9581], ["O", 0.7183, 0.1255, 0.6228], ["O", 0.6462, 0.8749, 0.8425], ["O", 0.4626, 0.4638, 0.4729], ["O", 0.7733, 0.6496, 0.8081], ["O", 0.0593, 0.6158, 0.7889], ["O", 0.4241, 0.2362, 0.7515], ["Y", 0.7718, 0.5152, 0.7612], ["Ga", 0.633, 0.1528, 0.8468], ["O", 0.4075, 0.7084, 0.5498], ["Y", 0.0198, 0.3159, 0.754], ["O", 0.8014, 0.3315, 0.5654], ["Y", 0.114, 0.5774, 0.5146], ["Y", 0.2821, 0.7141, 0.8559], ["O", 0.9625, 0.9624, 0.4744], ["O", 0.7839, 0.72, 0.8872], ["Ga", 0.5596, 0.4232, 0.8464], ["O", 0.8273, 0.037, 0.9622], ["O", 0.0509, 0.7646, 0.6587], ["O", 0.9972, 0.4556, 0.5507], ["O", 0.4683, 0.3274, 0.9529], ["O", 0.0505, 0.0662, 0.6745], ["Ga", 0.4819, 0.6457, 0.9166], ["O", 0.3592, 0.6815, 0.6464], ["Ga", 0.9791, 0.9169, 0.6637], ["O", 0.172, 0.9517, 0.5461], ["O", 0.6337, 0.5006, 0.6188], ["O", 0.2785, 0.0509, 0.9394], ["O", 0.11, 0.1655, 0.6001], ["O", 0.6237, 0.8729, 0.9465], ["O", 0.0478, 0.1772, 0.9575], ["Ga", 0.7235, 0.6381, 0.623], ["Y", 0.3299, 0.1987, 0.8148], ["Ga", 0.7329, 0.1823, 0.5663], ["O", 0.4389, 0.788, 0.8895], ["Ga", 0.7959, 0.9586, 0.8437], ["O", 0.832, 0.6763, 0.7211], ["Y", 0.0937, 0.9555, 0.8351], ["O", 0.3253, 0.583, 0.806], ["Y", 0.821, 0.8551, 0.9347], ["Y", 0.3487, 0.5471, 0.5965], ["O", 0.1862, 0.118, 0.8606], ["O", 0.0162, 0.8947, 0.7286], ["O", 0.9633, 0.7666, 0.9627], ["O", 0.266, 0.8619, 0.8129], ["O", 0.4175, 0.3493, 0.8573], ["Ga", 0.5758, 0.8798, 0.7888], ["Ga", 0.107, 0.3129, 0.5673], ["Y", 0.4335, 0.8677, 0.6516], ["O", 0.4556, 0.0515, 0.6796], ["O", 0.7009, 0.4616, 0.6986], ["O", 0.2252, 0.051, 0.7641], ["O", 0.7755, 0.2845, 0.4822], ["O", 0.8151, 0.9241, 0.677], ["O", 0.9111, 0.8842, 0.8103], ["Ga", 0.4708, 0.5841, 0.7779], ["Ga", 0.6569, 0.7041, 0.8422], ["O", 0.7364, 0.079, 0.809], ["O", 0.9088, 0.9728, 0.8867], ["O", 0.1437, 0.6284, 0.9886], ["Y", 0.3445, 0.8732, 0.5214], ["Ga", 0.0961, 0.0458, 0.7294], ["O", 0.0711, 0.3767, 0.6236], ["O", 0.7275, 0.7502, 0.4889], ["O", 0.6422, 0.7471, 0.6573], ["O", 0.6146, 0.1183, 0.4499], ["Y", 0.3131, 0.3581, 0.7122], ["O", 0.9746, 0.4568, 0.4739], ["O", 0.1008, 0.7792, 0.8658], ["O", 0.6169, 0.1501, 0.9809], ["O", 0.8817, 0.4975, 0.873], ["O", 0.2964, 0.2607, 0.4736], ["O", 0.9154, 0.2294, 0.8814], ["O", 0.6818, 0.8711, 0.747], ["Y", 0.9458, 0.682, 0.8393], ["Y", 0.0244, 0.6839, 0.7204], ["Y", 0.4926, 0.9738, 0.9051], ["O", 0.4755, 0.1033, 0.8507], ["Y", 0.7427, 0.9284, 0.6063], ["O", 0.5429, 0.9528, 0.604], ["O", 0.6881, 0.1258, 0.7227], ["Ga", 0.8501, 0.3461, 0.8506], ["O", 0.217, 0.3246, 0.9208], ["Y", 0.9828, 0.0348, 0.5364], ["O", 0.1296, 0.1047, 0.4432], ["Y", 0.4006, 0.3059, 0.525], ["O", 0.5797, 0.2724, 0.6657], ["O", 0.6793, 0.3123, 0.8559], ["O", 0.5858, 0.476, 0.7941], ["O", 0.1207, 0.5978, 0.4421], ["O", 0.5202, 0.6752, 0.9698], ["Ga", 0.3608, 0.3858, 0.9114], ["O", 0.8898, 0.3596, 0.9794], ["O", 0.9858, 0.1268, 0.7628], ["O", 0.8815, 0.2749, 0.6725], ["O", 0.4904, 0.4697, 0.5544], ["O", 0.2429, 0.4037, 0.5519], ["Ga", 0.8195, 0.6825, 0.5315], ["O", 0.3489, 0.8081, 0.7202], ["Ga", 0.2312, 0.0565, 0.5887], ["O", 0.8757, 0.5566, 0.6337], ["O", 0.6032, 0.6145, 0.4409], ["O", 0.6881, 0.0681, 0.893], ["Ga", 0.3221, 0.9134, 0.763], ["O", 0.356, 0.1491, 0.5711], ["Y", 0.5041, 0.1411, 0.6181], ["O", 0.7206, 0.5423, 0.5332], ["Ga", 0.8441, 0.1178, 0.9119], ["O", 0.4712, 0.9935, 0.7699], ["Ga", 0.0537, 0.2281, 0.6533], ["O", 0.4506, 0.5445, 0.7236], ["O", 0.2663, 0.9232, 0.6201], ["Ga", 0.7682, 0.5602, 0.9058], ["O", 0.789, 0.0401, 0.5491], ["O", 0.144, 0.269, 0.6999], ["Ga", 0.3367, 0.6497, 0.7005], ["Ga", 0.7348, 0.791, 0.7014], ["O", 0.2034, 0.362, 0.7787], ["O", 0.4527, 0.9482, 0.4727], ["Ga", 0.5605, 0.4365, 0.6672], ["O", 0.7528, 0.7416, 0.5804], ["O", 0.4134, 0.8973, 0.9736], ["Ga", 0.855, 0.4425, 0.6758], ["O", 0.3529, 0.553, 0.9058], ["O", 0.2468, 0.7455, 0.4832], ["Y", 0.8335, 0.0038, 0.7515], ["Y", 0.5451, 0.6151, 0.5117], ["Ga", 0.1939, 0.5284, 0.7786], ["O", 0.0113, 0.2305, 0.5277], ["O", 0.2062, 0.5614, 0.7206], ["Ga", 0.1744, 0.1701, 0.9164], ["O", 0.1505, 0.6106, 0.5881], ["O", 0.9811, 0.7067, 0.5351], ["O", 0.5233, 0.7242, 0.8028], ["O", 0.3967, 0.4269, 0.6533], ["Y", 0.1112, 0.8038, 0.5961], ["Ga", 0.0137, 0.52, 0.6032], ["O", 0.9506, 0.4767, 0.7205], ["O", 0.6024, 0.5689, 0.8789], ["Ga", 0.517, 0.1148, 0.7276]]}, "structure_after_r2scan": {"lattice_angstrom": [[11.106, 0.0, 0.0], [0.0, 11.106, 0.0], [0.0, 0.0, 32.365]], "sites_fractional": [["Si", 0.0187, 0.0123, 0.4306], ["Ge", 0.232, 0.2206, 0.4264], ["Si", 0.0129, 0.5015, 0.4263], ["Ge", 0.223, 0.7244, 0.4278], ["Si", 0.519, 0.0138, 0.433], ["Ge", 0.728, 0.2277, 0.4327], ["Si", 0.5085, 0.5046, 0.4261], ["Ge", 0.7228, 0.7285, 0.4316], ["Si", 0.1174, 0.3632, 0.3853], ["Ge", 0.3814, 0.1147, 0.3865], ["Si", 0.1137, 0.8704, 0.3869], ["Ge", 0.3732, 0.6192, 0.3855], ["Si", 0.6182, 0.3647, 0.3872], ["Ge", 0.8764, 0.1204, 0.3892], ["Si", 0.619, 0.8752, 0.3888], ["Ge", 0.8727, 0.6196, 0.3884], ["Si", 0.9949, 0.2441, 0.343], ["Ge", 0.2455, 0.9942, 0.3439], ["Si", 0.9966, 0.7457, 0.3437], ["Ge", 0.2418, 0.4946, 0.3431], ["Si", 0.4981, 0.245, 0.343], ["Ge", 0.7466, 0.9976, 0.3446], ["Si", 0.5, 0.7494, 0.3441], ["Ge", 0.7428, 0.4949, 0.3443], ["Si", 0.1223, 0.125, 0.3003], ["Ge", 0.3778, 0.375, 0.3003], ["Si", 0.1223, 0.625, 0.3003], ["Ge", 0.3778, 0.875, 0.3003], ["Si", 0.6223, 0.125, 0.3003], ["Ge", 0.8778, 0.375, 0.3003], ["Si", 0.6223, 0.625, 0.3003], ["Ge", 0.8778, 0.875, 0.3003], ["Si", 0.0027, 0.0, 0.2574], ["Ge", 0.2472, 0.25, 0.2574], ["Si", 0.0027, 0.5, 0.2574], ["Ge", 0.2472, 0.75, 0.2574], ["Si", 0.5027, 0.0, 0.2574], ["Ge", 0.7472, 0.25, 0.2574], ["Si", 0.5027, 0.5, 0.2574], ["Ge", 0.7472, 0.75, 0.2574], ["Si", 0.1223, 0.375, 0.2145], ["Ge", 0.3778, 0.125, 0.2145], ["Si", 0.1223, 0.875, 0.2145], ["Ge", 0.3778, 0.625, 0.2145], ["Si", 0.6223, 0.375, 0.2145], ["Ge", 0.8778, 0.125, 0.2145], ["Si", 0.6223, 0.875, 0.2145], ["Ge", 0.8778, 0.625, 0.2145], ["Si", 0.0027, 0.25, 0.1716], ["Ge", 0.2472, 0.0, 0.1716], ["Si", 0.0027, 0.75, 0.1716], ["Ge", 0.2472, 0.5, 0.1716], ["Si", 0.5027, 0.25, 0.1716], ["Ge", 0.7472, 0.0, 0.1716], ["Si", 0.5027, 0.75, 0.1716], ["Ge", 0.7472, 0.5, 0.1716], ["Si", 0.1223, 0.125, 0.1287], ["Ge", 0.3778, 0.375, 0.1287], ["Si", 0.1223, 0.625, 0.1287], ["Ge", 0.3778, 0.875, 0.1287], ["Si", 0.6223, 0.125, 0.1287], ["Ge", 0.8778, 0.375, 0.1287], ["Si", 0.6223, 0.625, 0.1287], ["Ge", 0.8778, 0.875, 0.1287], ["Si", 0.0055, 0.0017, 0.0837], ["Ge", 0.2476, 0.2489, 0.0844], ["Si", 0.0052, 0.4969, 0.0869], ["Ge", 0.2446, 0.7522, 0.0848], ["Si", 0.5, 0.006, 0.0841], ["Ge", 0.7452, 0.2559, 0.087], ["Si", 0.5027, 0.5034, 0.0854], ["Ge", 0.7493, 0.7495, 0.084], ["Si", 0.1245, 0.3751, 0.0411], ["Ge", 0.3868, 0.1422, 0.0384], ["Si", 0.1323, 0.8833, 0.0377], ["Ge", 0.4135, 0.6595, 0.0432], ["Si", 0.6259, 0.3819, 0.0415], ["Ge", 0.8924, 0.1491, 0.0455], ["Si", 0.6292, 0.8876, 0.0418], ["Ge", 0.8915, 0.6258, 0.0437], ["Si", 0.9951, 0.2688, 0.994], ["Ge", 0.2874, 0.9982, 0.9919], ["Si", 0.0348, 0.7279, 0.0014], ["Ge", 0.244, 0.5447, 0.0203], ["Si", 0.5202, 0.2604, 0.9934], ["Ge", 0.732, 0.0608, 0.0062], ["Si", 0.5354, 0.8214, 0.982], ["Ge", 0.7876, 0.4749, 0.0017], ["O", 0.5771, 0.2582, 0.5608], ["Ga", 0.6492, 0.4224, 0.5648], ["Ga", 0.7247, 0.203, 0.6714], ["O", 0.8726, 0.3794, 0.7941], ["Ga", 0.8932, 0.3551, 0.513], ["O", 0.9538, 0.9343, 0.6007], ["O", 0.7285, 0.5411, 0.9564], ["O", 0.7141, 0.129, 0.6204], ["O", 0.6457, 0.8796, 0.8403], ["O", 0.4597, 0.4674, 0.4716], ["O", 0.7705, 0.6559, 0.8058], ["O", 0.0527, 0.6206, 0.7862], ["O", 0.4172, 0.2372, 0.7503], ["Y", 0.7677, 0.5195, 0.7596], ["Ga", 0.6283, 0.1573, 0.8452], ["O", 0.404, 0.7132, 0.5483], ["Y", 0.0174, 0.3233, 0.7516], ["O", 0.798, 0.335, 0.5635], ["Y", 0.1116, 0.5809, 0.5127], ["Y", 0.2809, 0.7165, 0.856], ["O", 0.9594, 0.964, 0.4723], ["O", 0.7827, 0.7242, 0.8858], ["Ga", 0.557, 0.4297, 0.8448], ["O", 0.8246, 0.041, 0.9607], ["O", 0.0452, 0.7696, 0.656], ["O", 0.9935, 0.4599, 0.5492], ["O", 0.4661, 0.3267, 0.953], ["O", 0.0493, 0.0703, 0.6717], ["Ga", 0.4815, 0.6519, 0.9158], ["O", 0.3552, 0.6865, 0.6447], ["Ga", 0.9739, 0.9221, 0.6613], ["O", 0.1674, 0.9575, 0.5439], ["O", 0.6314, 0.5052, 0.6164], ["O", 0.2772, 0.0544, 0.9394], ["O", 0.1082, 0.1716, 0.5984], ["O", 0.6219, 0.8799, 0.9455], ["O", 0.0486, 0.1838, 0.9579], ["Ga", 0.7212, 0.6427, 0.6206], ["Y", 0.326, 0.2051, 0.8152], ["Ga", 0.7293, 0.1859, 0.5637], ["O", 0.4368, 0.7942, 0.889], ["Ga", 0.7956, 0.9608, 0.8409], ["O", 0.8256, 0.6805, 0.7188], ["Y", 0.0967, 0.9576, 0.8328], ["O", 0.3199, 0.5881, 0.8049], ["Y", 0.8201, 0.8579, 0.9342], ["Y", 0.3453, 0.553, 0.5945], ["O", 0.1837, 0.1202, 0.8601], ["O", 0.0076, 0.8993, 0.7258], ["O", 0.9625, 0.7663, 0.961], ["O", 0.268, 0.8632, 0.8122], ["O", 0.4167, 0.3533, 0.8563], ["Ga", 0.5714, 0.8838, 0.7874], ["Ga", 0.1031, 0.3183, 0.5655], ["Y", 0.4277, 0.8726, 0.6492], ["O", 0.4485, 0.0568, 0.6773], ["O", 0.6962, 0.466, 0.6965], ["O", 0.2117, 0.0485, 0.7647], ["O", 0.7725, 0.2843, 0.4811], ["O", 0.8095, 0.9293, 0.6745], ["O", 0.9125, 0.8904, 0.8079], ["Ga", 0.4655, 0.5899, 0.7768], ["Ga", 0.6552, 0.709, 0.8409], ["O", 0.7335, 0.0829, 0.8077], ["O", 0.8996, 0.977, 0.8853], ["O", 0.1419, 0.6323, 0.9898], ["Y", 0.3407, 0.8774, 0.5191], ["Ga", 0.0883, 0.0496, 0.7271], ["O", 0.0672, 0.3821, 0.6219], ["O", 0.7266, 0.7518, 0.4865], ["O", 0.6392, 0.7524, 0.6542], ["O", 0.6135, 0.1179, 0.4482], ["Y", 0.3114, 0.3626, 0.7109], ["O", 0.9703, 0.4616, 0.4726], ["O", 0.099, 0.782, 0.8638], ["O", 0.6144, 0.1509, 0.9809], ["O", 0.8786, 0.5021, 0.8708], ["O", 0.292, 0.2598, 0.4735], ["O", 0.9078, 0.2338, 0.8808], ["O", 0.6758, 0.8746, 0.7449], ["Y", 0.943, 0.6864, 0.8376], ["Y", 0.0179, 0.6884, 0.7175], ["Y", 0.4896, 0.9816, 0.9055], ["O", 0.4706, 0.1067, 0.8487], ["Y", 0.7388, 0.9319, 0.6037], ["O", 0.5392, 0.9569, 0.6021], ["O", 0.6813, 0.1291, 0.7203], ["Ga", 0.847, 0.3503, 0.8488], ["O", 0.217, 0.328, 0.9174], ["Y", 0.978, 0.0389, 0.5331], ["O", 0.1275, 0.1045, 0.4419], ["Y", 0.3969, 0.3115, 0.5233], ["O", 0.5761, 0.2762, 0.6631], ["O", 0.6762, 0.3174, 0.8525], ["O", 0.5814, 0.482, 0.7923], ["O", 0.1197, 0.598, 0.4409], ["O", 0.5233, 0.6812, 0.9682], ["Ga", 0.3622, 0.3891, 0.9112], ["O", 0.8886, 0.3619, 0.9794], ["O", 0.9757, 0.136, 0.7573], ["O", 0.877, 0.2788, 0.6701], ["O", 0.4877, 0.4758, 0.5528], ["O", 0.2389, 0.41, 0.5501], ["Ga", 0.8176, 0.6845, 0.5291], ["O", 0.3419, 0.8146, 0.718], ["Ga", 0.2272, 0.0614, 0.5864], ["O", 0.8726, 0.5611, 0.6319], ["O", 0.6015, 0.6159, 0.4396], ["O", 0.6769, 0.0795, 0.8928], ["Ga", 0.3172, 0.9168, 0.7618], ["O", 0.3523, 0.1542, 0.5693], ["Y", 0.5002, 0.1443, 0.6158], ["O", 0.7183, 0.5448, 0.5307], ["Ga", 0.8341, 0.1215, 0.9106], ["O", 0.4664, 0.9961, 0.7673], ["Ga", 0.0512, 0.233, 0.6514], ["O", 0.4435, 0.5516, 0.7227], ["O", 0.262, 0.9276, 0.6175], ["Ga", 0.7671, 0.5645, 0.9046], ["O", 0.7846, 0.0431, 0.547], ["O", 0.1426, 0.275, 0.6976], ["Ga", 0.3313, 0.6561, 0.6987], ["Ga", 0.7296, 0.7961, 0.699], ["O", 0.2007, 0.3694, 0.7761], ["O", 0.4532, 0.9466, 0.4711], ["Ga", 0.5579, 0.44, 0.6644], ["O", 0.7507, 0.7449, 0.5779], ["O", 0.4123, 0.9016, 0.9735], ["Ga", 0.8499, 0.4461, 0.6736], ["O", 0.355, 0.556, 0.9045], ["O", 0.2446, 0.7459, 0.4821], ["Y", 0.8267, 0.0089, 0.7494], ["Y", 0.5425, 0.6203, 0.5098], ["Ga", 0.1894, 0.5361, 0.7763], ["O", 0.0078, 0.2346, 0.526], ["O", 0.1998, 0.5692, 0.7183], ["Ga", 0.1729, 0.1735, 0.9165], ["O", 0.147, 0.6156, 0.5868], ["O", 0.9789, 0.7098, 0.5338], ["O", 0.5203, 0.7287, 0.8017], ["O", 0.3936, 0.4329, 0.6517], ["Y", 0.1064, 0.8087, 0.5934], ["Ga", 0.0105, 0.5254, 0.6014], ["O", 0.9454, 0.481, 0.718], ["O", 0.6012, 0.5741, 0.8772], ["Ga", 0.5108, 0.1177, 0.7255]]}, "definitions": "The barrier for holes is the channel's valence edge less the insulator's, and that for electrons is the insulator's conduction edge less the channel's. By our own rule, the glass's valence edge passes over one filled level for every 20 anions, which in oxides usually puts it 0.2 to 0.7 eV under the highest, and with nitrogen can put it further. Its conduction edge passes over up to as many empty levels that are spread over fewer than ten atoms.", "run_times": ["r²SCAN and HSE06 on the channel's crystal in our DFT code (8 atoms): 40 s on 16 vCPUs (AMD EPYC).", "melt, quench and vibrations of the glass with PET-MAD, 6 runs (110 atoms): 1,584 to 2,793 s each on 4 vCPUs (AMD EPYC).", "r²SCAN relaxation of the glass in our DFT code, 6 runs (110 atoms): 148 to 642 s each on 16 vCPUs (AMD EPYC).", "levels of the glass in our DFT code, once with HSE06 and twice with dielectric-dependent PBE0, 6 runs (110 atoms): 291 to 576 s each on 16 vCPUs (AMD EPYC).", "melt and quench of the insulator on the channel with PET-MAD, 10 runs (234 atoms): 599 to 1,434 s each on 16 vCPUs (AMD EPYC, Intel Xeon).", "r²SCAN relaxation of the stack in our DFT code, 10 runs (234 atoms): 164 to 559 s each on 16 vCPUs (AMD EPYC, Intel Xeon)."]}